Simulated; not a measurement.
{"formula": "MgTa2Ir3Sb3", "space_group": "Cc", "property": "point defect", "of": {"defect": "N on Sb's site", "site": ["Sb", "4a", 0.2662, 0.4198, 0.7488]}, "method": {"name": "DD-RSH-CAM supercell at one k-point, with the atoms held where r²SCAN left them after a search in PBEsol, and corrected for its size", "program": "VASP 6.6.1, with our DFT code for the band gap and the permittivities, and pydefect 0.10.1 for the correction"}, "notes": ["This method has missed carriers that trap themselves on low-spin Co in its oxides, so it may miss one on Ir here, and a level near a band edge may in truth be deeper.", "An electron that might trap itself beside it wasn't sought. Only the nearest neighbours are listed, so longer bonds may be left out."], "caution": "Some of these results are doubtful; see the notes after them.", "structure": {"cell": {"a": 7.608, "b": 13.17, "c": 7.614, "beta": 109.51}, "sites": [["Mg", "4a", 0, 0.0856, 0], ["Ta", "4a", 0.0027, 0.2517, 0.5052], ["Ta", "4a", 0.0048, 0.4168, 0.0051], ["Ir", "4a", 0.3644, 0.4065, 0.1145], ["Ir", "4a", 0.3721, 0.2402, 0.6373], ["Ir", "4a", 0.3969, 0.0833, 0.1368], ["Sb", "4a", 0.2417, 0.0774, 0.7565], ["Sb", "4a", 0.2508, 0.2468, 0.2578], ["Sb", "4a", 0.2662, 0.4198, 0.7488]], "relaxed_in": "r²SCAN", "starting_structure": "a calculated one from the Open Quantum Materials Database"}, "values": {"host_band_gap_eV": 1.38, "stable_charges": null, "transition_levels": [{"charges": "0/-2", "above_valence_band_eV": null, "below_conduction_band_eV": null}, {"charges": "-2/-3", "above_valence_band_eV": 0.67, "below_conduction_band_eV": 0.71}, {"charges": "-3/-4", "above_valence_band_eV": 0.97, "below_conduction_band_eV": 0.41}]}, "ground_state": {"method": "r²SCAN", "program": "our DFT code", "energy_above_hull_meV_per_atom": 0, "magnetic_order": "none"}, "notes_on_the_results": {"notes": ["Charges from +2 to −4 were calculated, in a supercell of 54 atoms whose images lie 9.8 Å apart. There, at one mean-value k-point, away from Γ, VASP relaxed 35 defect structures with PBEsol, and then, with r²SCAN, the best at each charge that the defect held. A relaxation stops, often at its first step in the second functional, once it is predicted to gain under 4 meV more in the first or 8 meV in the second, and that gain is counted. One that runs out of steps may have up to 50 meV left. The size correction (after Kumagai and Oba) uses a static permittivity of 22 to 23 by axis. Of three sites it is on the one that is lowest at a charge of 0, by 0.02 and 0.14 eV in PBEsol. Its other charges were started only there, and on another site its levels may differ.", "VASP then ran DD-RSH-CAM on seven of the defect's structures and on the perfect cell, with the atoms held. Those are the states that were stable in r²SCAN or might become so, and the hybrid hasn't tested any other charge. The valence-band top is the perfect cell's highest level, moved by r²SCAN's step from its k-point to the true top, and the gap of 1.4 eV is DD-RSH-CAM's by our DFT code. These values leave out spin–orbit coupling, which narrows the ground state's gap by 0.10 eV. DD-RSH-CAM's share of exact exchange falls from 100% at short range to 6% at long range, which is the inverse of the crystal's electronic permittivity, and is half way between at 0.3 Å. Where a band edge is made of d levels whose shell isn't full, DD-RSH-CAM's gap can be far too wide: by 1 to 3 eV in the monoxides from MnO to NiO (Liu et al., 2020, J. Phys.: Condens. Matter 32, 015502). In our tests it is 0.7 eV too wide in TiO₂, whose shell is empty, and in LiCoO₂, whose cobalt has no moment, it is 6.5 eV where HSE06 gives 4.2.", "A carrier is widely spread in the hybrid. In so small a cell its exchange with itself and the size correction then make its level too deep, so that isn't settled. In our tests such acceptors came out 0.15 to 0.35 eV deeper than measured.", "As the Fermi level rises through the gap, the defect's charge seems to go from 0 to −2, then −3, then −4. (0/−2) isn't settled, and came out 0.31 eV above the valence-band top and 1.07 eV below the conduction-band bottom. It takes more than one electron at once (negative U), and there the charge −1 lies 0.18 eV higher. (−2/−3) lies 0.67 eV above the valence-band top and 0.71 eV below the conduction-band bottom. (−3/−4) lies 0.97 eV above the valence-band top and 0.41 eV below the conduction-band bottom. No positive state was found to be stable in the gap.", "Counting from the valence-band top, the study from r²SCAN's energies, in HSE06's gap of 1.5 eV, has (0/−1) at 0.12 eV; (−1/−2) shallow, about 0.16 eV from the valence-band top by a hydrogen-like model; (−2/−4) at 0.95 eV. That puts (0/−1) 1.41 eV and (−2/−4) 0.57 eV below HSE06's conduction-band bottom. Not all of that study's levels are settled.", "At a charge of 0, it has 1 Ir at 2.06 Å, 2 Ta at 2.07 to 2.10 Å and 1 Mg at 3.09 Å, where Sb had 4 Ir at 2.64 to 2.72 Å, 2 Mg at 3.00 to 3.05 Å and 3 Ta at 3.09 to 3.14 Å (of which 1 Mg is now 4.28 Å away, 1 Ta is now 4.43 Å away and 3 Ir are now 3.08 to 4.24 Å away), and lies 1.7 Å off the site. At a charge of −2, it has 1 Ir at 2.06 Å, 2 Ta at 2.08 to 2.15 Å and 1 Mg at 2.11 Å, where Sb had 4 Ir at 2.64 to 2.72 Å, 2 Mg at 3.00 to 3.05 Å and 3 Ta at 3.09 to 3.14 Å (of which 1 Mg is now 3.30 Å away, 2 Ta are now 3.92 to 4.61 Å away and 3 Ir are now 3.03 to 4.46 Å away), and lies 1.8 Å off the site, and one Mg atom has moved 2.7 Å towards the defect's site. At a charge of −3, with one unpaired electron and 67% of the atoms' spin on four Ta and two Ir, it has 2 Ta at 2.06 Å, 1 Ir at 2.06 Å and 1 Mg at 2.09 Å, where Sb had 4 Ir at 2.64 to 2.72 Å, 2 Mg at 3.00 to 3.05 Å and 3 Ta at 3.09 to 3.14 Å (of which 1 Mg is now 4.57 Å away, 2 Ta are now 3.92 to 4.64 Å away and 3 Ir are now 3.22 to 4.46 Å away), and lies 1.9 Å off the site, and one Mg atom has moved 2.8 Å towards the defect's site. At a charge of −4, it has 2 Ta at 2.04 Å, 1 Ir at 2.06 Å and 1 Mg at 2.10 Å, where Sb had 4 Ir at 2.64 to 2.72 Å, 2 Mg at 3.00 to 3.05 Å and 3 Ta at 3.09 to 3.14 Å (of which 1 Mg is now 4.58 Å away, 2 Ta are now 3.92 to 4.64 Å away and 3 Ir are now 3.23 to 4.47 Å away), and lies 1.9 Å off the site, and one Mg atom has moved 2.8 Å towards the defect's site.", "At a charge of 0 a carrier has a wide orbital, which in so small a cell gains up to 0.12 eV too much by exchange with itself, so it may be bound that much less.", "In r²SCAN another spin lay about as low at a charge of 0. The hybrid wasn't run with that spin, so such a charge may be more stable than it seems here.", "The remaining notes are on the crystal's structure and ground state.", "Without spin–orbit coupling, a narrow gap in r²SCAN of a compound of Sb, Te, Hg or Tl can be too wide as well as too narrow."], "on_the_method": {"known_error": "This sort of defect wasn't checked systematically, but donors' levels deeper than 0.1 eV were 0.4 eV from measured ones on average, and anion vacancies' 0.2 eV."}}, "run_times": {"this_property": ["Our DFT code, r²SCAN DFPT permittivity and Born charges with their ground state (18 atoms, 4×4×4 k-mesh, further k-points of its own for the field's response): 2.7 min on 16 vCPUs (Intel Xeon).", "Our DFT code, RPA@r²SCAN dielectric matrix at one q-point with its ground state (18 atoms, 1 k-point, 1,500 empty bands, 150 eV screening cutoff): 43 s on 16 vCPUs (Intel Xeon).", "Our DFT code, DD-RSH-CAM single point (18 atoms, 36 k-points): 8.2 min on 16 vCPUs (Intel Xeon).", "Our DFT code, DD-RSH-CAM's screened stand-in single point with band energies (18 atoms, 36 k-points, bands at 2 k-points): 4.9 min on 16 vCPUs (Intel Xeon).", "Our DFT code, r²SCAN single point (18 atoms, 3×3×3 k-mesh): 22 s on 4 vCPUs (Intel Xeon).", "Our DFT code, HSE06 single point with band energies (18 atoms, 36 k-points, bands at 2 k-points): 4.2 min on 16 vCPUs (Intel Xeon).", "Our DFT code, r²SCAN single point with band energies (18 atoms, 63 k-points, bands at 4 k-points): 38 s on 4 vCPUs (Intel Xeon).", "Our DFT code, r²SCAN DFPT Γ-point phonons, permittivity and Born charges with their ground state (18 atoms, 4×4×4 k-mesh, further k-points of its own for the field's response): 5.5 min on 16 vCPUs (Intel Xeon).", "pydefect, finite-size charge corrections, 41 runs: 2 to 3 s each on 4 vCPUs (AMD EPYC), summing to 95 s.", "Its runs, timed or not, include those on the perfect crystal, and the semilocal search for the defect's structures."]}}